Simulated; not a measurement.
{"title": "On LaF₃(0001), B(CH₃)₃ hands one CH₃ to one La atom, and leaves with one of the surface's halogen atoms", "sort": "barrier of a ligand exchange", "process": "A model of a step in thermal atomic layer etching. Materials and reagents are varied systematically, so this pair needn't be a known or workable etch.", "equation": "F* + B(CH₃)₃ → CH₃* + BF(CH₃)₂", "notation": "A star marks what is bound to the surface. Each gas is the one written molecule, though some would condense or form dimers, as those of Al and Ga do strongly.", "surface": "LaF₃(0001). The reacting atom is one of the top La atoms, chosen for its low coordination. It starts with 9 F as neighbours, of which no F is terminal. Only paths that hand the ligand to that atom were searched.", "series": [{"series": "On fluorides and fluorinated surfaces, B(CH₃)₃ hands one CH₃ to a metal atom, and leaves with one of the surface's halogen atoms", "what_changes": "the surface", "here": "LaF₃(0001)"}, {"series": "On LaF₃(0001), a reagent hands one CH₃ to one La atom, and leaves with one of the surface's halogen atoms", "what_changes": "the reagent", "here": "B(CH₃)₃"}, {"series": "On LaF₃(0001), M(CH₃)₃ hands one CH₃ to one La atom, and leaves with one of the surface's halogen atoms", "what_changes": "the central atom M", "here": "B"}, {"series": "On LaF₃(0001), BL₃ hands one L to one La atom, and leaves with one of the surface's halogen atoms", "what_changes": "the ligand L", "here": "CH₃"}], "method": {"slab": "The slab was cut from the crystal, at r²SCAN+rVV10's lattice, as a stoichiometric and nonpolar one whose ending the learned potential PET-MAD chose. Both its sides were relaxed in r²SCAN+rVV10 before its lowest atoms were held. For this record DFT relaxed all but the 24 held atoms of the slab's 108 (La₂₇F₈₁), in a periodic cell of 12.39 by 12.39 Å at 60° (1.33 nm²) that is 27.5 Å high.", "dft": "Plane-wave PAW DFT, with a cutoff of 570 eV (around which the plane waves fade out), the Γ point alone, Gaussian smearing of 0.02 eV and a dipole correction. Each gas is one molecule in a box, at the same cutoff. Structures were converged on r²SCAN+rVV10's own forces, to 0.03 eV/Å unless a doubt says otherwise, by our optimiser, in which a learned potential only chooses the next point. Each energy is then a single point with a search for lower electronic states, magnetic ones included. The values in HSE06-D3(BJ), rev-vdW-DF2, RPBE and ωB97M-V are such single points on r²SCAN+rVV10's structures, and not those methods' own minima or saddles. RPBE has no dispersion term, so can put a state that dispersion binds, as it does a large adsorbed molecule, far too high.", "search": "Paths were searched with the potential PET-MAD (PET-MAD-S 1.6, learned from r²SCAN without spin), with D3(BJ) added. From 48 choices of reacting atoms it relaxed 192 poses with the bonds half made, tried to climb from 24 of them to saddles, and drove the bonds from 20 other starts, and found 21 paths, repeats included. The choices were of these sorts: B goes to a bridging F of the same La atom; B goes to a bridging F that isn't bonded to that La atom. 3 of the lowest paths were then tried in DFT. The record gives one that runs downhill from the gas if there is one, and otherwise the lowest, preferring those without side reactions. Each saddle has a negative curvature in DFT, and was followed down on both sides. A lower path, or another reaction altogether, may exist. Where a path's products lie above its saddle, it was ranked mostly by their energy in the potential. The chosen path began with the reagent's centre already on the anion, so DFT also sought the way there, by drawing that bond apart. The potential also searched for deeper bound states, from about 30 starts in which the ligand had already passed. By the potential, none was deep enough for its rise to the products to exceed the path's largest.", "zero_point_terms": "They are harmonic, from the vibrations of 16 atoms at and around the reacting bonds, with all the others held.", "warnings": "The optimiser's points go through the program's interface for dynamics, which can warn of a trajectory's energy whenever the search jumps to an unrelated structure. A real change of electronic state at a given structure shows against its single point, and is then listed as a doubt."}, "known_errors": ["This sort missed our check against the temperatures at which chlorosilanes begin to exchange Cl for F on fluoride powders, which tests only an order. Over 14 cases, the path's highest point over the free reagent in r²SCAN+rVV10 put 16 of 22 like pairs (73%) in the measured order, where the mark was 75% and chance gives 50%. No other reagent or sort of surface was tested. Si(CH₃)₄, which doesn't react, lay above SiCl₄ on 5 of the 5 fluorides that have both values, where the mark was 5 of 6. No single step's measured barrier was found.", "A search with twice the effort and another seed led DFT to a highest saddle or a product over 0.1 eV lower in 8 of 28 repeated cases (by up to 1.19 eV), and to another sort of outcome in 3. On bare oxides alone, it found a lower one in 4 of 7. A finer k-mesh changed 14 cases' energies by 0.003 eV on average (0.4% of their mean size), and by at most 0.01.", "Molecules and crystals passed our check of the changes between like cases, against measured or tabulated enthalpies, which include the vibrations that these energies lack. r²SCAN+rVV10's mean errors, with their shares of the enthalpies' mean size, were 0.17 eV (5%) for 19 sublimations of halides, 0.10 eV (9%) for 13 gaseous dimers and adducts, 0.31 eV (33%) for 9 gas reactions that each exchange two to four F for Cl (half of it from InF₃ alone) and 0.33 eV (35%) for 4 reactions that form gaseous acetylacetonates. In the first two groups its values mostly lie above the enthalpies. On r²SCAN+rVV10's structures the four shares were 4, 8, 50 and 52% in HSE06-D3(BJ); 11, 10, 39 and 46% in rev-vdW-DF2; 43, 42, 41 and 53% in RPBE; 4, 5, 35 and 24% in ωB97M-V.", "Energies are electronic ones, extrapolated to no smearing, with no zero-point, thermal or entropy terms and no spin–orbit coupling. They hold for this slab and coverage, and the slab's size wasn't varied for this case."], "doubts": ["Some of these results are doubtful; see the notes after them."], "reacting_bonds": {"site_and_mechanism": "B goes to a bridging F of the same La atom", "bonds_to_form": ["C118–La27", "B109–F98"], "bonds_to_break": ["B109–C118"], "bonds_free_to_break_or_stay": ["F98–La27"]}, "outcome": "One saddle was found on the path. The step's largest rise is from the adsorbed complex to the products apart.", "values": [{"quantity": "barrier, for a later part of the step", "definition": "The energy of the saddle less that of the adsorbed complex. The path itself starts 0.88 eV above the latter, and no barrier between those two was calculated.", "eV": {"r²SCAN+rVV10": 1.98, "HSE06-D3(BJ)": 1.97, "rev-vdW-DF2": 1.93, "RPBE": 1.76, "ωB97M-V": 2.01}, "agreement": "The slab's 4 methods with dispersion span 0.08 eV, or 4% of r²SCAN+rVV10's value.", "zero_point_term_to_add_eV": {"r²SCAN+rVV10": -0.07}}, {"quantity": "saddle's energy from the gas, for a later part of the step", "definition": "The energy of the saddle less that of the reactants apart. It's negative where the saddle lies below the gas's level.", "eV": {"r²SCAN+rVV10": 1.25, "HSE06-D3(BJ)": 1.21, "rev-vdW-DF2": 1.38, "RPBE": 2.23, "ωB97M-V": 1.24}, "agreement": "The slab's 4 methods with dispersion agree on the sign, and span 0.17 eV, or 14% of r²SCAN+rVV10's value. RPBE, without dispersion, has the same sign as r²SCAN+rVV10.", "zero_point_term_to_add_eV": {"r²SCAN+rVV10": 0.03}}, {"quantity": "reverse barrier, for a part of the step", "definition": "The energy of the saddle less that of the path's end.", "eV": {"r²SCAN+rVV10": 0.39, "HSE06-D3(BJ)": 0.38, "rev-vdW-DF2": 0.4, "RPBE": 0.52, "ωB97M-V": 0.41}, "agreement": "The slab's 4 methods with dispersion span 0.03 eV, or 8% of r²SCAN+rVV10's value.", "zero_point_term_to_add_eV": {"r²SCAN+rVV10": 0.02}}, {"quantity": "largest rise", "definition": "Each method's own largest rise from one state to a later one, between the reactants and the products, among the states that it calculated. In r²SCAN+rVV10 it's from the adsorbed complex to the products apart.", "eV": {"r²SCAN+rVV10": 2.14, "HSE06-D3(BJ)": 2.11, "rev-vdW-DF2": 1.94, "RPBE": 2.23, "ωB97M-V": 2.16}, "agreement": "The slab's 4 methods with dispersion span 0.22 eV, or 10% of r²SCAN+rVV10's value.", "zero_point_term_to_add_eV": {"r²SCAN+rVV10": -0.13}}, {"quantity": "adsorption energy", "definition": "The energy of the adsorbed complex less that of the reactants apart. It's negative where the gas binds. That state is a chemically bound adduct, with B109–F97 formed. Only places near the reacting sites were searched.", "eV": {"r²SCAN+rVV10": -0.73, "HSE06-D3(BJ)": -0.76, "rev-vdW-DF2": -0.55, "RPBE": 0.47, "ωB97M-V": -0.77}, "agreement": "The slab's 4 methods with dispersion agree on the sign, and span 0.22 eV, or 30% of r²SCAN+rVV10's value. RPBE, without dispersion, has the opposite sign to r²SCAN+rVV10.", "zero_point_term_to_add_eV": {"r²SCAN+rVV10": 0.09}}, {"quantity": "reaction energy", "definition": "The energy of the products apart less that of the reactants apart. It's negative where the step releases energy. The surface after was relaxed from this path's end, and may not be in its lowest form.", "eV": {"r²SCAN+rVV10": 1.41, "HSE06-D3(BJ)": 1.35, "rev-vdW-DF2": 1.39, "RPBE": 1.52, "ωB97M-V": 1.39}, "agreement": "The slab's 4 methods with dispersion agree on the sign, and span 0.06 eV, or 4% of r²SCAN+rVV10's value. RPBE, without dispersion, has the same sign as r²SCAN+rVV10.", "zero_point_term_to_add_eV": {"r²SCAN+rVV10": -0.03}}, {"quantity": "reaction energy before anything leaves", "definition": "The energy of the path's end less that of the reactants apart.", "eV": {"r²SCAN+rVV10": 0.85, "HSE06-D3(BJ)": 0.83, "rev-vdW-DF2": 0.98, "RPBE": 1.71, "ωB97M-V": 0.83}, "agreement": "The slab's 4 methods with dispersion agree on the sign, and span 0.15 eV, or 18% of r²SCAN+rVV10's value. RPBE, without dispersion, has the same sign as r²SCAN+rVV10.", "zero_point_term_to_add_eV": {"r²SCAN+rVV10": 0.0}}, {"quantity": "desorption energy of what leaves", "definition": "The energy of the products apart less that of the path's end. It includes the surface's relaxation afterwards, and no barrier to it was searched for.", "eV": {"r²SCAN+rVV10": 0.55, "HSE06-D3(BJ)": 0.52, "rev-vdW-DF2": 0.42, "RPBE": -0.19, "ωB97M-V": 0.55}, "agreement": "The slab's 4 methods with dispersion agree on the sign, and span 0.13 eV, or 24% of r²SCAN+rVV10's value. RPBE, without dispersion, has the opposite sign to r²SCAN+rVV10.", "zero_point_term_to_add_eV": {"r²SCAN+rVV10": -0.04}}], "rate_constants": {"about": "log₁₀ of rates in s⁻¹ over one saddle at one site, by harmonic transition-state theory. Each takes its method's energies, and r²SCAN+rVV10's quantum vibrations of the atoms that the zero-point terms cover, with those under 50 cm⁻¹ raised to that. The spread is that of the methods with dispersion. It isn't the whole error, since tunnelling, other paths, anharmonic motion and the other atoms' entropy are left out. None is given where a barrier is too low for the theory, or from a molecule that the method binds by under 3kT. They haven't been checked against measurements, and aren't rates of growth or etching.", "tables": [{"of": "From the gas over the saddle. It's for a free site and an ideal gas at 1 Torr, and holds while adsorbed molecules mostly desorb again. None is given where they would mostly fill the site. The products lie above this saddle, so the whole step can be far slower. That saddle is only a later part's, and an earlier one may lie higher.", "rates": [{"celsius": 150, "log10_per_second": {"r²SCAN+rVV10": -15.2, "HSE06-D3(BJ)": -14.8, "rev-vdW-DF2": -16.7, "RPBE": -26.9, "ωB97M-V": -15.1}, "spread_in_decades": 1.9}, {"celsius": 250, "log10_per_second": {"r²SCAN+rVV10": -12.2, "HSE06-D3(BJ)": -11.9, "rev-vdW-DF2": -13.4, "RPBE": -21.6, "ωB97M-V": -12.1}, "spread_in_decades": 1.5}, {"celsius": 350, "log10_per_second": {"r²SCAN+rVV10": -10.1, "HSE06-D3(BJ)": -9.8, "rev-vdW-DF2": -11.2, "RPBE": -18.1, "ωB97M-V": -10.1}, "spread_in_decades": 1.4}]}, {"of": "From the adsorbed complex over the saddle. The molecule can desorb instead, so this doesn't rank gases by how readily they react. The products lie above this saddle, so the whole step can be far slower. That saddle is only a later part's, and an earlier one may lie higher.", "rates": [{"celsius": 150, "log10_per_second": {"r²SCAN+rVV10": -9.4, "HSE06-D3(BJ)": -9.3, "rev-vdW-DF2": -8.8, "RPBE": null, "ωB97M-V": -9.8}, "spread_in_decades": 1.0}, {"celsius": 250, "log10_per_second": {"r²SCAN+rVV10": -4.9, "HSE06-D3(BJ)": -4.9, "rev-vdW-DF2": -4.5, "RPBE": null, "ωB97M-V": -5.3}, "spread_in_decades": 0.8}, {"celsius": 350, "log10_per_second": {"r²SCAN+rVV10": -1.9, "HSE06-D3(BJ)": -1.9, "rev-vdW-DF2": -1.5, "RPBE": null, "ωB97M-V": -2.2}, "spread_in_decades": 0.7}]}, {"of": "Backwards from the path's end over the saddle. The molecule can desorb instead, so this doesn't rank gases by how readily they react. That saddle is only a later part's, and an earlier one may lie higher.", "rates": [{"celsius": 150, "log10_per_second": {"r²SCAN+rVV10": 6.5, "HSE06-D3(BJ)": 6.6, "rev-vdW-DF2": 6.5, "RPBE": null, "ωB97M-V": 6.3}, "spread_in_decades": 0.3}, {"celsius": 250, "log10_per_second": {"r²SCAN+rVV10": 7.5, "HSE06-D3(BJ)": 7.5, "rev-vdW-DF2": 7.4, "RPBE": null, "ωB97M-V": 7.3}, "spread_in_decades": 0.2}, {"celsius": 350, "log10_per_second": {"r²SCAN+rVV10": 8.1, "HSE06-D3(BJ)": 8.2, "rev-vdW-DF2": 8.0, "RPBE": null, "ωB97M-V": 7.9}, "spread_in_decades": 0.3}]}]}, "notes": ["The potential also found a route to the products apart with no saddle, whose top it puts at +1.1 eV, so the gas may be able to leave without crossing this one."], "states": {"about": "All of these are r²SCAN+rVV10's, unless a key names another method. An atom's number is its place in the cell, and a bonded neighbour is any atom within about 1.3 times the sum of the covalent radii, which at a saddle can be a mere contact. Energies count from the surface before the step, with any arriving gas far away. An imaginary wavenumber is from DFT's curvature along a direction that the optimiser's model gave, so its size is a lower limit. Stiff vibrations are the harmonic ones above 1300 cm⁻¹, of the atoms around the reacting bonds alone. A slab's gap and edges are those of the whole thin slab at its k-points, surface states and underside included, so they aren't the material's own. Where a molecule has no bound empty level, its LUMO is a state of its box. The dipole is the whole cell's, and is positive where its positive end is on top.", "in_order": [{"state": "the surface before the step", "is": "a minimum", "lengths_Å": {"F98–La27": 2.37}, "bonded_neighbours_Å": {"La27": "9 F at 2.37 to 2.97", "F98": "La27 2.37, La7 2.42"}, "bader_charges_e": {"La27": 2.39, "F98": -0.79}, "gap_eV": {"r²SCAN+rVV10": 6.93, "HSE06-D3(BJ)": 9.03}, "band_edges_from_the_vacuum_eV": {"r²SCAN+rVV10": {"highest_filled": -8.97, "lowest_empty": -2.04}, "HSE06-D3(BJ)": {"highest_filled": -10.03, "lowest_empty": -1.0}}, "dipole_e_Å": 0.01}, {"state": "the arriving gas", "is": "a molecule of BC₃H₉", "lengths_Å": {"B109–C118": 1.57}, "bonded_neighbours_Å": {"B109": "C118 1.57, C110 1.57, C114 1.57", "C118": "H119 1.09, H121 1.09, H120 1.10, B109 1.57"}, "bader_charges_e": {"B109": 2.08, "C118": -0.67}, "homo_lumo_gap_eV": {"r²SCAN+rVV10": 6.66, "HSE06-D3(BJ)": 7.56}}, {"state": "the adsorbed complex", "is": "a minimum off the path, the lowest that was found with the gas whole, which may lie at another site", "energy_eV": -0.73, "lengths_Å": {"B109–C118": 1.6, "B109–F97": 1.77, "C118–La27": 3.17}, "bonded_neighbours_Å": {"La27": "9 F at 2.41 to 3.07, C118 3.17", "F97": "B109 1.77, La22 2.49, La5 2.54, La27 3.07", "B109": "C110 1.59, C118 1.60, C114 1.60, F97 1.77", "C118": "H120 1.10, H119 1.10, H121 1.10, B109 1.60, La27 3.17"}, "bader_charges_e": {"La27": 2.39, "F97": -0.81, "B109": 2.09, "C118": -0.63, "sum over the atoms from the gas": 0.01}, "gap_eV": {"r²SCAN+rVV10": 4.97, "HSE06-D3(BJ)": 6.76}, "dipole_e_Å": -0.07, "other_bonds_since_the_reactants": "La22–C114 and F97–B109 formed"}, {"state": "the path's start", "is": "a minimum", "energy_eV": 0.15, "lengths_Å": {"C118–La27": 2.95, "B109–F98": 1.6, "B109–C118": 1.64, "F98–La27": 4.78}, "other_bonds_since_the_reactants": "La27–H121 formed"}, {"state": "the saddle", "is": "a saddle", "energy_eV": 1.25, "lengths_Å": {"C118–La27": 3.01, "B109–F98": 1.39, "B109–C118": 2.57, "F98–La27": 5.64}, "angles_deg": {"B109–C118–La27": 161, "F98–La27–C118": 21, "C118–B109–F98": 95, "La27–F98–B109": 77}, "imaginary_wavenumber_per_cm": 239, "bonded_neighbours_Å": {"La27": "8 F at 2.39 to 2.96, H121 2.57, H119 2.62, C118 3.01", "F98": "B109 1.39, La7 2.53", "B109": "F98 1.39, C114 1.56, C110 1.56", "C118": "H120 1.09, H119 1.10, H121 1.10, La7 2.79, La27 3.01"}, "bader_charges_e": {"La27": 2.37, "F98": -0.86, "B109": 2.18, "C118": -0.46}, "gap_eV": {"r²SCAN+rVV10": 3.67, "HSE06-D3(BJ)": 5.37}, "dipole_e_Å": 0.08, "other_bonds_since_the_reactants": "La7–C118, La27–H119 and La27–H121 formed"}, {"state": "the path's end", "is": "a minimum", "energy_eV": 0.85, "lengths_Å": {"C118–La27": 2.71, "B109–F98": 1.37, "B109–C118": 3.36, "F98–La27": 5.42}, "bonded_neighbours_Å": {"La27": "8 F at 2.39 to 2.89, H121 2.66, C118 2.71", "F98": "B109 1.37, La7 2.64", "B109": "F98 1.37, C114 1.55, C110 1.55", "C118": "H119 1.10, H120 1.10, H121 1.11, La27 2.71, La7 2.92"}, "bader_charges_e": {"La27": 2.33, "F98": -0.86, "B109": 2.21, "C118": -0.51}, "gap_eV": {"r²SCAN+rVV10": 3.94, "HSE06-D3(BJ)": 5.37}, "dipole_e_Å": 0.31, "other_bonds_since_the_reactants": "La7–C118 and La27–H121 formed"}, {"state": "the surface after the step", "is": "a minimum", "lengths_Å": {"C118–La27": 2.76}, "stiff_vibrations_per_cm": [1411, 1451, 2909, 2959, 2988], "bonded_neighbours_Å": {"La27": "8 F at 2.39 to 2.83, H121 2.67, C118 2.76", "C118": "H120 1.10, H119 1.10, H121 1.11, La27 2.76, La7 2.81"}, "bader_charges_e": {"La27": 2.33, "C118": -0.49}, "gap_eV": {"r²SCAN+rVV10": 3.96, "HSE06-D3(BJ)": 5.54}, "band_edges_from_the_vacuum_eV": {"r²SCAN+rVV10": {"highest_filled": -6.06, "lowest_empty": -2.1}, "HSE06-D3(BJ)": {"highest_filled": -6.61, "lowest_empty": -1.07}}, "dipole_e_Å": -0.04, "other_bonds_since_the_reactants": "La7–C118 and La27–H121 formed"}, {"state": "the leaving gas", "is": "a molecule of BC₂H₆F", "lengths_Å": {"B109–F98": 1.34}, "bonded_neighbours_Å": {"F98": "B109 1.34", "B109": "F98 1.34, C114 1.56, C110 1.56"}, "bader_charges_e": {"F98": -0.85, "B109": 2.21}, "homo_lumo_gap_eV": {"r²SCAN+rVV10": 6.97, "HSE06-D3(BJ)": 7.8}}]}, "structures": {"about": "Positions in Å of the reacting groups and the atoms that hold them, with the vacuum along +z. The minima and saddles are r²SCAN+rVV10's. The slab is periodic in its plane, so two bonded atoms may be printed a cell apart.", "the path's start": "La7 6.14 -1.29 14.58; La27 3.98 2.37 14.44; F98 6.54 -0.88 16.82; B109 6.31 0.38 17.77; C110 7.76 1.01 18.02; H111 8.27 1.39 17.12; H112 7.71 1.86 18.71; H113 8.45 0.29 18.46; C114 5.57 -0.18 19.07; H115 5.30 0.63 19.75; H116 4.64 -0.70 18.82; H117 6.20 -0.87 19.63; C118 5.37 1.32 16.82; H119 4.40 0.82 16.65; H120 5.20 2.31 17.25; H121 5.91 1.46 15.87", "the saddle": "La7 6.13 -1.14 14.60; La27 3.99 2.36 14.44; F98 6.68 -1.92 16.94; B109 6.60 -0.97 17.95; C110 7.96 -0.33 18.37; H111 8.59 -0.08 17.52; H112 7.85 0.55 19.00; H113 8.51 -1.08 18.96; C114 5.30 -1.05 18.82; H115 5.12 -0.16 19.42; H116 4.42 -1.26 18.21; H117 5.41 -1.89 19.52; C118 5.68 0.90 16.45; H119 4.58 0.85 16.50; H120 5.96 1.13 17.48; H121 6.00 1.82 15.94", "the path's end": "La7 6.11 -1.11 14.52; La27 4.08 2.29 14.46; F98 6.74 -1.67 17.02; B109 7.23 -1.18 18.20; C110 8.73 -0.78 18.22; H111 8.93 -0.01 17.46; H112 9.07 -0.41 19.18; H113 9.33 -1.64 17.93; C114 6.24 -1.15 19.40; H115 6.22 -0.16 19.85; H116 5.22 -1.44 19.13; H117 6.60 -1.82 20.19; C118 5.64 1.12 16.34; H119 5.12 0.34 16.91; H120 6.69 1.07 16.65; H121 5.30 2.06 16.82"}, "notes_on_the_results": {"doubts": ["The path's start lies 0.88 eV above the adsorbed complex. No path up to it was converged, so a higher saddle may lie there.", "Another proposed path, which might be lower, came to nothing in DFT. A fragment took another site first.", "The bond B109–F98 is already made at the path's start, so the reagent is chemically bound there. No saddle was located for that bond's forming, and in like steps that saddle is often the higher one.", "In the adsorbed complex, from which the barrier counts, the gas is bonded to F97 and not to the reacting site. In r²SCAN+rVV10 0.88 eV of that value is its move from there to the path's start."]}, "run_times": ["search for a molecule's low forms with the learned potential OrbMol-v2, 2 runs (10 to 13 atoms): 18 to 21 s each on 8 vCPUs (AMD EPYC).", "search for the step's paths with the learned potential PET-MAD and D3(BJ) (121 atoms): 3,298 s on 16 vCPUs (Intel Xeon).", "r²SCAN+rVV10 relaxation, with the learned potential PET-MAD choosing the steps, 8 runs (108 to 121 atoms): 36 to 348 s each on 16 vCPUs (AMD EPYC, Intel Xeon).", "r²SCAN+rVV10 single point, with a search for lower electronic states, 11 runs (108 to 121 atoms): 63 to 198 s each on 16 vCPUs (AMD EPYC, AMD EPYC 9755, Intel Xeon).", "r²SCAN+rVV10 relaxation of a molecule in the DFT code, with the learned potential PET-MAD choosing the steps, 3 runs (10 to 13 atoms): 35 to 85 s each on 8 vCPUs (AMD EPYC, Intel Xeon).", "r²SCAN+rVV10 single point of a molecule in the DFT code, with a search for lower electronic states, 5 runs (10 to 13 atoms): 42 to 61 s each on 8 vCPUs (AMD EPYC, Intel Xeon).", "r²SCAN+rVV10 search for saddles and their ends in the DFT code, with the learned potential PET-MAD choosing the steps, 2 runs (121 atoms): 1,387 to 9,372 s each on 16 vCPUs (AMD EPYC, Intel Xeon).", "rev-vdW-DF2 single point of a molecule in the DFT code, with a search for lower electronic states, 4 runs (10 to 13 atoms): 19 to 44 s each on 8 vCPUs (AMD EPYC).", "RPBE single point of a molecule in the DFT code, with a search for lower electronic states, 4 runs (10 to 13 atoms): 9 to 26 s each on 8 vCPUs (AMD EPYC).", "HSE06-D3(BJ) single point of a molecule in the DFT code, with a search for lower electronic states, 4 runs (10 to 13 atoms): 22 to 54 s each on 8 vCPUs (AMD EPYC).", "ωB97M-V single point of a molecule in the DFT code, with a search for lower electronic states, 2 runs (10 to 13 atoms): 58 to 81 s each on 8 vCPUs (AMD EPYC).", "rev-vdW-DF2 single point, with a search for lower electronic states, 3 runs (108 to 111 atoms): 46 to 89 s each on 16 vCPUs (AMD EPYC).", "RPBE single point, with a search for lower electronic states, 3 runs (108 to 111 atoms): 44 to 66 s each on 16 vCPUs (AMD EPYC).", "HSE06-D3(BJ) single point, with a search for lower electronic states, 2 runs (108 to 111 atoms): 15 to 27 s each on one H200.", "ωB97M-V single point, with a search for lower electronic states, 3 runs (108 to 111 atoms): 28 to 39 s each on one H200.", "rev-vdW-DF2 single points on 4 structures in the DFT code, with a search for lower electronic states (121 atoms): 285 s on 16 vCPUs (AMD EPYC).", "RPBE single points on 4 structures in the DFT code, with a search for lower electronic states (121 atoms): 854 s on 16 vCPUs (Intel Xeon).", "HSE06-D3(BJ) single points on 4 structures in the DFT code, with a search for lower electronic states (121 atoms): 70 s on one H100.", "ωB97M-V single points on 4 structures in the DFT code, with a search for lower electronic states (121 atoms): 152 s on one H100.", "r²SCAN+rVV10 force constants by finite differences in the DFT code, 5 runs (108 to 121 atoms): 241 to 3,081 s each on 16 vCPUs (AMD EPYC, Intel Xeon).", "r²SCAN+rVV10 force constants by finite differences in the DFT code, 2 runs (10 to 13 atoms): 194 to 238 s each on 8 vCPUs (AMD EPYC).", "search for bound states with the learned potential PET-MAD and D3(BJ) (121 atoms): 365 s on 16 vCPUs (AMD EPYC).", "HSE06-D3(BJ) single point, with a search for lower electronic states (108 atoms): 15 s on one H100.", "search for low forms with the learned potential PET-MAD and D3(BJ) (111 atoms): 1,431 s on 16 vCPUs (AMD EPYC).", "r²SCAN+rVV10 relaxation of a molecule in the DFT code, with the learned potential OrbMol-v2 choosing the steps, 2 runs (10 to 13 atoms): 19 to 30 s each on 16 vCPUs (AMD EPYC).", "a run of the DFT code that needed more memory, 2 runs (10 to 13 atoms): 47 to 98 s each on 8 vCPUs (AMD EPYC).", "ωB97M-V single point of a molecule in the DFT code, with a search for lower electronic states, 2 runs (10 to 13 atoms): 16 to 26 s each on one H200."]}